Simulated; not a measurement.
{"formula": "BaLuFe4O7", "space_group": "P2_1", "property": "effective masses", "method": {"name": "r²SCAN+U without spin–orbit coupling or phonons, as the bare bands' conductivity masses, averaged over each edge's carriers at 300 K", "program": "The DFT code and BoltzTraP2 26.3.1"}, "notes": ["A carrier's mass is the harmonic mean over directions.", "The distance to the next band is the least at one k-point, among the states within 0.1 eV of the edge.", "A density-of-states mass is that of one band with both spins which would hold as many carriers.", "r²SCAN puts lutetium's filled 4f level too high, so it may form the valence top here or mix into it, where a real crystal's doesn't.", "The moments are held in their order, which a real crystal may have lost at 300 K. Another order, even of nearly the same energy, can halve or double a heavy mass.", "Values are capped at 50 mₑ. A heavier mass is only rough, and the interpolation's noise can make it far too light.", "These masses can depend strongly on the U, and with the same U two codes differed by a quarter in one of our tests. Real carriers in such a crystal may hop as small polarons, which are left out.", "Coordinates of k are in the reciprocal axes of the conventional cell.", "The remaining notes are on the crystal's structure and ground state.", "In our tests on oxides, the gap in r²SCAN with a U missed measured ones by 0.5 eV on average, and was about as often too wide as too narrow.", "r²SCAN+U can choose the wrong magnetic order, or give one to a crystal that really has none.", "With a U, an order of the d orbitals can distort a crystal far more than it really does."], "caution": "Some of these results are doubtful; see the notes after them.", "values": {"electron_mass_mₑ": 19, "electron_masses_by_direction_mₑ": {"along b": 8.9, "at 9° from [10−1]": 38, "at 9° from [101]": "over 50"}, "electron_density_of_states_mass_mₑ": 14, "effective_density_of_conduction_states_at_300_K_per_cm3": 1.3e+21, "conduction_bottom_at": "zone-boundary point k = (0.5, 0, −0.5)", "distance_to_the_next_conduction_band_of_its_spin_eV": 0.0, "distance_to_the_conduction_bottom_of_the_other_spin_eV": 0.12, "hole_mass_mₑ": 33, "hole_masses_by_direction_mₑ": {"along b": 17, "at 12° from a": 43, "at 12° from the normal to the ab plane": "over 50"}, "hole_density_of_states_mass_mₑ": 15, "effective_density_of_valence_states_at_300_K_per_cm3": 1.4e+21, "valence_top_at": "near k = (0.44, 0, 0.29)", "distance_to_the_next_valence_band_of_its_spin_eV": 0.0, "distance_to_the_valence_top_of_the_other_spin_eV": 0.09}, "structure": {"cell": {"a": 6.248, "b": 9.087, "c": 6.257, "beta": 90.95}, "sites": [["Ba", "2a", 0.2313, 0, 0.2643], ["Lu", "2a", 0.2455, 0.7475, 0.7504], ["Fe", "2a", 0.0081, 0.1267, 0.7673], ["Fe", "2a", 0.2478, 0.3734, 0.4973], ["Fe", "2a", 0.2835, 0.3696, 0.9739], ["Fe", "2a", 0.4957, 0.1285, 0.7349], ["O", "2a", 0.0294, 0.7577, 0.4629], ["O", "2a", 0.0419, 0.2241, 0.0353], ["O", "2a", 0.2203, 0.5062, 0.742], ["O", "2a", 0.2377, 0.5046, 0.234], ["O", "2a", 0.2432, 0.9975, 0.7221], ["O", "2a", 0.438, 0.7784, 0.0482], ["O", "2a", 0.4641, 0.2243, 0.4385]], "relaxed_in": "r²SCAN+U (U = 2.5 eV on Fe)", "starting_structure": "a calculated one from the Materials Project"}, "ground_state": {"method": "r²SCAN+U", "program": "dft", "energy_above_hull_meV_per_atom": 33, "magnetic_order": "ferrimagnetic", "kind_of_order_is_decided_in_this_method": false}, "notes_on_the_results": {"notes": ["Electrons, whose edge lies at the zone-boundary point k = (0.5, 0, −0.5): 8.90 mₑ along b, 38.1 at 9° from [10−1] and 52 at 9° from [101], with a harmonic mean of 19.0. Their density-of-states mass, that of one band with both spins which would hold as many carriers as all their valleys do, is 14.0 mₑ. At the edge's own wavevector, the next band of its spin lies 0.04 eV higher. Among the states within 0.1 eV of the edge, that vertical distance falls to zero. The other spin's edge lies about 0.12 eV higher.", "Holes, whose edge lies at a point near k = (0.44, 0, 0.29): 17.2 mₑ along b, 42.6 at 12° from a and 100 at 12° from the normal to the ab plane, with a harmonic mean of 32.9. Their density-of-states mass, that of one band with both spins which would hold as many carriers as all their valleys do, is 14.6 mₑ. At the edge's own wavevector, the next band of its spin lies 0.09 eV lower. Among the states within 0.1 eV of the edge, that vertical distance falls to zero. The other spin's edge lies about 0.09 eV lower.", "HSE06 puts the conduction bottom at Γ, so the electrons' masses may differ from these.", "The remaining notes are on the crystal's structure and ground state.", "The crystal's relaxation began in space group I-4 with 13 atoms in the primitive cell, and didn't keep that symmetry.", "The lowest calculated mixture of competing phases rests on the fitted energy of Fe, with which that metal's compounds are usually off by 0.1 eV for each of its atoms, and seldom by over 0.3. Alloys and other metal-rich compounds of Fe are left out in r²SCAN+U, and one of them might lower the mixture.", "The magnetic order is undecided, since the runs disagree on how the lowest states rank.", "Against the structure on which the magnetic orders were first compared, the lowest one's relaxation strains the crystal by up to 2.7% and shifts atoms by up to 0.19 Å."], "on_the_method": {"known_error": "We have no test on magnets or on bands as narrow as its electrons' and holes', whose masses depend strongly on the functional and the U, and whose real carriers often hop as small polarons."}}, "run_times": {"this_property": ["r²SCAN+U single point with band energies, 6 runs (26 atoms, 100 k-points, spin-polarised): from 56 s (bands at 1 k-point) to 5.2 min (bands at 320 k-points) on 16 vCPUs (AMD EPYC), summing to 18 min.", "BoltzTraP2, band interpolation and Boltzmann transport (26 atoms, 17 bands, 409 irreducible k-points): 9 s on 4 vCPUs (Intel Xeon).", "Together these used 4.9 vCPU-hours."]}}